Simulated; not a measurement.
{"material": "amorphous SiO₂/largely crystalline HfO₂ with an oxide layer of 75% Tm and 25% C", "family": "dipole layers between amorphous silica and largely crystalline hafnia", "design": {"dopant": "Tm", "codopant": "C", "share": 25}, "added_cations_1e14_per_cm2": {"C": 1.81, "Tm": 5.44}, "method": "Learned potentials made this structure. NEP89 quenched the two films, and PET-MAD relaxed them, and then, with every mass set to 25 u, melted the middle of the stack at 5000 K, held it at 3200 K for 4.5 ps, cooled it to 1400 K in 9 ps and then to 100 K, and relaxed it. r²SCAN in our DFT code at 500 eV (PAW, Γ point, dipole correction) then relaxed it for up to 12 steps, towards 0.12 eV/Å. Atoms tagged 0 stayed where the potentials put them, and those tagged 2 moved as one body. The undoped stacks' and crystalline oxides' values were calculated beforehand in our DFT code, with the same PAW files. A threshold shift is the vacuum step of a blank, which is the same stack with a layer of HfO₂, less this stack's. The learned potential is poor for open 4f shells, so it melted Lu in place of Tm, and only the DFT relaxation tells the two apart. There Tm is trivalent, with its 4f electrons held in the core, so their levels are left out of the gap. In trials with C alone, no chain of bonds joined the silica to the hafnia in 12 of 16 cells. The shift of such a cell is that of two separate faces with the oxide between them, and not of a bonded gate stack. About half of the carbon was free CO₂.", "check_against_measurements": "This method missed its check: for six elements, differences between mean shifts were 0.32 V off, where 0.25 was allowed and predicting no change gives 0.44. That supports a large change's direction, and not its size. The other quantities are unchecked. No measured shift was compared for C. No measured shift was compared for Tm.", "limits": "There is no silicon channel, gate metal or fixed charge, and the layer was put at the interface by hand. The potentials have no explicit long-range electrostatics. PET-MAD's energies favour large dipoles more than r²SCAN's do, so it probably exaggerates differences between layers. The slab's free faces can set its gap. The melt's height is fixed by an assumed volume for each oxide, which the added thickness mostly repeats.", "note": "This is one small glass. Its step scatters from glass to glass by 0.6 to 1.2 V, depending on the layer, so only the mean of many is a prediction. A state's shares are as our DFT code divides it among the atoms, and another division would give other shares.", "caution": "Some of these results are doubtful; see the notes after them.", "zero_of_the_shifts": "The blank only adds HfO₂ to HfO₂, which should shift nothing, yet its vacuum step lies 0.26 ± 0.05 V from that of the stack with no layer, for an unknown cause. So the zero of these shifts is unsure by about that much, and those from the blank were mostly more negative than the measured ones.", "threshold_shift_of_all_cells_V": {"mean": -0.318, "standard_error": 0.092, "cells": 124, "mean_from_the_stack_with_no_layer": -0.047}, "r2SCAN": {"vacuum_step_hafnia_less_silica_eV": -0.833, "slab_gap_eV": 4.265, "highest_filled_state_shares": {"O": 0.95, "Si": 0.0, "Hf": 0.05, "C": 0.0, "Tm": 0.0}, "lowest_empty_state_shares": {"O": 0.39, "Si": 0.0, "Hf": 0.6, "C": 0.0, "Tm": 0.01}, "threshold_shift_V": -0.55, "largest_force_left_eV_per_angstrom": 0.113, "dopants": {"C": {"effective_coordination_number": 2.46, "oxygen_bond_angstrom": 1.221, "share_of_its_oxygens_on_Si": 0.0, "share_of_its_oxygens_on_Hf": 0.6}, "Tm": {"effective_coordination_number": 4.92, "oxygen_bond_angstrom": 2.186, "share_of_its_oxygens_on_Si": 0.34, "share_of_its_oxygens_on_Hf": 0.69}}, "Si_O_Si_bridges": 44, "oxygens_on_one_Si": 8, "O_O_bonds": 0}, "structure_from_the_learned_potentials": {"cell_angstrom": [10.5, 10.5, 30.0], "elements": "O O O O O O O O Si O Si O O O Si O Si O O Si O Si O O Si Si Si O O O Si O O O Si O Si O O O Si O O O O O O O O Si Si Si Si O Si O O O O Si O O Si O Si O Si O O O Si Si Hf O O Hf Hf O O O O Hf O O O O O Hf O Hf O O O O Hf O O Hf O Hf O Hf O O O O O O Hf O O O O Hf Hf Hf O Hf O O Hf O O O Hf O Hf O O O Hf Hf O O Hf O Hf O O O Hf O Hf O O O O C Tm Tm Tm Tm O O C O O O Tm Tm O O O O O", "tags": "001010101101101100101000000111100101010101101000101000101111001110101011212122221212212111121121211212122211222212112122112122122122112111121211111111111111111111111", "positions_angstrom": [[5.346, 7.885, 5.809], [6.791, 5.822, 6.21], [8.129, 10.03, 10.816], [0.037, 2.566, 7.025], [7.019, 8.136, 14.569], [3.437, 4.273, 8.444], [7.429, 6.991, 12.33], [1.665, 0.792, 6.057], [3.892, 8.902, 11.628], [6.361, 1.379, 10.583], [1.586, 2.216, 6.819], [7.467, 5.319, 10.322], [9.092, 0.994, 12.863], [2.336, 8.826, 7.556], [7.696, 0.839, 9.869], [1.846, 3.514, 10.354], [7.77, 0.373, 6.658], [4.191, 5.452, 6.186], [10.302, 8.754, 16.566], [1.474, 7.513, 8.032], [3.181, 3.186, 15.49], [8.383, 5.905, 6.479], [7.542, 0.557, 8.254], [5.347, 9.317, 8.006], [9.937, 8.491, 6.269], [5.214, 8.133, 9.12], [2.143, 9.734, 6.194], [0.842, 5.651, 11.721], [5.034, 8.329, 12.656], [4.028, 8.146, 10.179], [9.988, 1.675, 11.544], [5.153, 6.782, 8.205], [8.458, 3.424, 8.345], [2.285, 3.953, 12.998], [2.932, 2.97, 9.259], [4.759, 1.894, 12.815], [5.375, 6.476, 6.608], [4.209, 10.435, 11.231], [8.534, 5.994, 8.104], [2.452, 8.66, 12.251], [9.028, 3.075, 6.847], [6.768, 10.246, 13.129], [10.055, 4.898, 9.743], [8.937, 9.77, 6.359], [9.31, 7.223, 10.611], [9.098, 7.178, 5.733], [3.725, 9.862, 5.753], [1.899, 6.135, 7.252], [8.961, 1.814, 10.292], [8.52, 4.809, 9.215], [5.841, 9.084, 13.85], [2.922, 4.879, 7.013], [5.168, 9.394, 6.377], [10.449, 7.977, 7.724], [8.184, 10.168, 12.426], [0.84, 8.941, 5.49], [6.652, 7.887, 9.939], [0.657, 0.605, 11.413], [10.441, 3.13, 12.074], [1.246, 4.063, 11.741], [6.382, 10.398, 5.944], [2.355, 1.893, 8.206], [0.137, 6.279, 10.391], [4.088, 2.324, 10.158], [4.855, 1.429, 11.287], [8.192, 1.866, 6.15], [2.031, 3.941, 14.59], [2.261, 3.598, 6.222], [1.311, 7.088, 9.6], [8.988, 4.465, 5.995], [8.234, 7.498, 13.641], [7.676, 6.914, 10.74], [3.884, 2.486, 24.085], [8.869, 10.447, 19.147], [2.596, 4.239, 24.455], [10.306, 3.99, 19.392], [1.219, 4.238, 22.985], [0.097, 9.488, 22.688], [7.877, 5.981, 22.494], [7.871, 9.483, 22.493], [3.324, 0.335, 16.81], [3.881, 9.486, 24.085], [9.542, 5.595, 20.133], [5.35, 5.987, 22.687], [5.035, 7.736, 24.506], [3.138, 5.349, 18.411], [2.623, 9.486, 22.502], [2.306, 3.941, 17.327], [3.815, 7.709, 19.981], [7.762, 6.286, 20.253], [3.775, 2.773, 18.368], [7.841, 7.735, 24.446], [8.243, 0.683, 16.367], [6.513, 7.749, 20.932], [1.218, 7.739, 22.986], [1.088, 0.044, 14.659], [2.59, 0.736, 24.456], [0.193, 0.784, 19.187], [8.288, 7.958, 19.155], [3.887, 5.986, 24.083], [6.746, 0.776, 20.899], [6.47, 4.238, 22.98], [0.423, 4.651, 17.61], [10.282, 7.739, 24.51], [5.037, 4.237, 24.507], [2.593, 7.739, 24.458], [5.637, 1.754, 16.345], [6.269, 2.282, 18.792], [9.13, 9.486, 24.077], [2.627, 5.99, 22.501], [0.099, 2.488, 22.689], [5.346, 9.488, 22.69], [1.388, 4.282, 20.785], [9.132, 2.487, 24.078], [4.797, 0.845, 18.079], [7.444, 2.457, 16.912], [5.033, 0.737, 24.509], [2.823, 2.472, 20.349], [7.84, 0.739, 24.442], [10.28, 0.737, 24.506], [7.242, 9.455, 20.107], [4.842, 9.771, 14.847], [7.843, 4.24, 24.455], [1.494, 9.682, 18.746], [6.463, 0.738, 22.977], [7.873, 2.495, 22.494], [2.665, 9.283, 20.353], [0.102, 5.989, 22.694], [10.284, 4.236, 24.508], [1.439, 0.754, 20.854], [1.216, 0.738, 22.984], [9.131, 5.985, 24.08], [9.697, 2.223, 20.318], [3.819, 0.615, 19.914], [6.466, 7.738, 22.976], [3.943, 4.215, 20.662], [2.773, 6.046, 20.403], [1.465, 7.642, 20.872], [4.809, 7.045, 16.323], [2.625, 2.484, 22.503], [1.419, 9.893, 16.6], [5.347, 2.488, 22.689], [7.693, 2.447, 20.301], [6.182, 9.853, 18.457], [6.424, 4.478, 16.9], [0.631, 3.186, 14.933], [1.392, 2.589, 18.845], [7.115, 5.462, 17.369], [5.223, 4.24, 18.992], [0.788, 9.606, 12.823], [9.918, 5.035, 15.687], [9.888, 1.493, 15.181], [8.513, 3.323, 18.486], [1.808, 5.268, 15.501], [3.782, 7.545, 16.208], [8.654, 3.276, 15.579], [9.074, 8.905, 13.066], [9.245, 6.513, 14.312], [4.286, 1.322, 14.829], [8.456, 9.204, 17.309], [2.725, 8.021, 16.113], [6.824, 4.288, 20.686], [6.615, 5.936, 18.506], [0.327, 0.981, 17.131], [8.144, 5.947, 16.875]]}, "structure_after_r2SCAN": {"cell_angstrom": [10.5, 10.5, 30.0], "elements": "O O O O O O O O Si O Si O O O Si O Si O O Si O Si O O Si Si Si O O O Si O O O Si O Si O O O Si O O O O O O O O Si Si Si Si O Si O O O O Si O O Si O Si O Si O O O Si Si Hf O O Hf Hf O O O O Hf O O O O O Hf O Hf O O O O Hf O O Hf O Hf O Hf O O O O O O Hf O O O O Hf Hf Hf O Hf O O Hf O O O Hf O Hf O O O Hf Hf O O Hf O Hf O O O Hf O Hf O O O O C Tm Tm Tm Tm O O C O O O Tm Tm O O O O O", "tags": "001010101101101100101000000111100101010101101000101000101111001110101011212122221212212111121121211212122211222212112122112122122122112111121211111111111111111111111", "positions_angstrom": [[5.346, 7.885, 5.809], [6.791, 5.822, 6.21], [8.025, 10.088, 10.783], [0.037, 2.566, 7.025], [7.042, 8.306, 14.574], [3.437, 4.273, 8.444], [7.426, 7.086, 12.324], [1.665, 0.792, 6.057], [3.985, 8.968, 11.581], [6.434, 1.583, 10.578], [1.586, 2.216, 6.819], [7.494, 5.334, 10.343], [9.034, 1.13, 12.748], [2.336, 8.826, 7.556], [7.694, 0.907, 9.833], [1.845, 3.547, 10.311], [7.77, 0.373, 6.658], [4.191, 5.452, 6.186], [9.962, 9.248, 16.176], [1.474, 7.513, 8.032], [2.747, 3.118, 15.451], [8.383, 5.905, 6.479], [7.542, 0.557, 8.254], [5.347, 9.317, 8.006], [9.937, 8.491, 6.269], [5.214, 8.133, 9.12], [2.143, 9.734, 6.194], [0.831, 5.697, 11.697], [5.092, 8.408, 12.648], [4.032, 8.103, 10.189], [10.005, 1.717, 11.45], [5.153, 6.782, 8.205], [8.458, 3.424, 8.345], [2.256, 3.957, 12.924], [2.932, 2.97, 9.259], [4.648, 1.852, 12.745], [5.375, 6.476, 6.608], [4.468, 10.406, 11.03], [8.534, 5.994, 8.104], [2.555, 8.9, 12.264], [9.028, 3.075, 6.847], [6.74, 10.392, 13.141], [10.066, 4.936, 9.71], [8.937, 9.77, 6.359], [9.306, 7.264, 10.595], [9.098, 7.178, 5.733], [3.725, 9.862, 5.753], [1.899, 6.135, 7.252], [9.03, 1.793, 10.167], [8.52, 4.809, 9.215], [5.821, 9.213, 13.852], [2.922, 4.879, 7.013], [5.168, 9.394, 6.377], [10.449, 7.977, 7.724], [8.119, 10.299, 12.374], [0.84, 8.941, 5.49], [6.659, 7.897, 9.917], [0.651, 0.624, 11.386], [10.407, 3.19, 11.934], [1.227, 4.108, 11.674], [6.382, 10.398, 5.944], [2.355, 1.893, 8.206], [0.125, 6.321, 10.37], [4.099, 2.327, 10.118], [4.905, 1.459, 11.224], [8.192, 1.866, 6.15], [1.8, 4.005, 14.47], [2.261, 3.598, 6.222], [1.316, 7.118, 9.602], [8.988, 4.465, 5.995], [8.23, 7.683, 13.592], [7.677, 6.941, 10.737], [3.534, 2.913, 23.866], [8.608, 10.776, 18.929], [2.245, 4.666, 24.236], [9.982, 4.379, 19.176], [0.869, 4.665, 22.766], [-0.254, 9.915, 22.47], [7.526, 6.408, 22.276], [7.521, 9.91, 22.275], [3.116, 0.445, 16.737], [3.531, 9.913, 23.867], [9.178, 5.948, 19.926], [5.0, 6.414, 22.469], [4.685, 8.163, 24.288], [2.872, 5.716, 18.221], [2.273, 9.913, 22.284], [2.048, 4.26, 17.174], [3.482, 8.111, 19.786], [7.419, 6.683, 20.015], [3.479, 3.105, 18.213], [7.491, 8.162, 24.228], [7.951, 0.983, 16.216], [6.217, 8.169, 20.71], [0.868, 8.166, 22.768], [1.166, 0.403, 14.524], [2.24, 1.163, 24.238], [-0.127, 1.18, 18.974], [7.992, 8.311, 18.924], [3.536, 6.413, 23.864], [6.451, 1.182, 20.683], [6.12, 4.665, 22.761], [0.161, 5.008, 17.411], [9.931, 8.166, 24.292], [4.687, 4.664, 24.289], [2.243, 8.166, 24.24], [5.295, 1.991, 16.174], [5.968, 2.66, 18.587], [8.779, 9.913, 23.859], [2.276, 6.417, 22.283], [-0.251, 2.916, 22.47], [4.995, 9.916, 22.471], [1.045, 4.702, 20.57], [8.781, 2.914, 23.86], [4.522, 1.167, 17.96], [7.102, 2.742, 16.69], [4.682, 1.165, 24.291], [2.502, 2.863, 20.166], [7.489, 1.166, 24.224], [9.93, 1.164, 24.288], [7.016, 9.86, 19.927], [4.797, 9.857, 14.847], [7.492, 4.667, 24.237], [1.127, 10.033, 18.574], [6.112, 1.165, 22.759], [7.523, 2.922, 22.276], [2.335, 9.675, 20.169], [-0.248, 6.416, 22.475], [9.934, 4.663, 24.29], [1.091, 1.159, 20.646], [0.866, 1.165, 22.766], [8.781, 6.412, 23.862], [9.366, 2.622, 20.112], [3.495, 0.988, 19.774], [6.115, 8.165, 22.758], [3.61, 4.618, 20.475], [2.444, 6.443, 20.193], [1.126, 8.052, 20.661], [4.344, 7.098, 15.89], [2.274, 2.911, 22.284], [1.177, 10.216, 16.485], [4.997, 2.916, 22.471], [7.374, 2.86, 20.092], [5.925, 10.225, 18.295], [6.089, 4.773, 16.668], [0.28, 3.472, 14.615], [1.08, 2.982, 18.67], [6.799, 5.759, 17.102], [4.906, 4.621, 18.788], [0.798, 9.685, 12.863], [9.64, 5.178, 15.518], [9.622, 1.714, 15.015], [8.227, 3.65, 18.221], [1.709, 5.372, 15.34], [3.347, 7.67, 15.896], [8.344, 3.47, 15.338], [9.031, 9.068, 13.003], [9.324, 6.752, 14.191], [3.921, 1.324, 14.718], [8.1, 9.478, 17.04], [2.316, 8.228, 15.905], [6.478, 4.699, 20.451], [6.325, 6.288, 18.224], [0.124, 1.36, 16.924], [7.84, 6.197, 16.581]]}, "notes_on_the_results": {"known_limit": "Where our DFT code holds a lanthanide's 4f shell in the core, it uses pslibrary's PAW files with an added f projector. That projector was set by agreement with VASP, so a repeat in VASP isn't wholly independent. "}, "run_times": ["melt and quench of 2 cells with the learned potential PET-MAD, 64 runs (165 atoms): 2,733 to 6,020 s each on 4 vCPUs (AMD EPYC).", "r²SCAN relaxation in our DFT code, 126 runs (165 atoms): 150 to 1,183 s each on 16 vCPUs (AMD EPYC, Intel Xeon).", "HSE06 single point in our DFT code, 4 runs (165 atoms): 540 to 1,807 s each on 16 vCPUs (AMD EPYC, Intel Xeon)."]}